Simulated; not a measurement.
{"kind": "a ferroelectric domain wall's energy and its barrier to moving", "material": "HfO₂", "phase": "the polar orthorhombic phase (Pca2₁), with its long axis a, its polar and spacer layers of oxygen stacked along b, and its polar axis c. Its non-polar parent is taken as the cubic fluorite", "condition": "a bulk crystal strained across its polar axis, by 0% along a and −1.5% along b, with c relaxed, as in a film", "wall": "180° wall on (010), with the tetragonal pattern kept and the polar layers shifted by half a cell", "domains": "B is A under the operation (a,−b,−c) about a cation's site of the cubic fluorite. The tetragonal pattern is the oxygen columns' alternating shift along a.", "route": "As the wall moves, each oxygen stays within its own tetrahedron of cations.", "method": "Plane-wave PAW DFT at 0 K, with no applied field and no zero-point energy, in our DFT code, whose builds are named with the runs below. The main method is r²SCAN+rVV10, on whose forces the structures were relaxed. The periodic cell has 132 sites and two walls, and is 54 Å long. Its first two vectors are the single domain's, and its third was free, under that domain's own stress, so that the energies are enthalpies. The two domains were joined at a plane and relaxed, from 1 start. The learned potential PET-MAD then relaxed 15 shaken or shifted copies of one wall, and found no other low form that passed our tests. The step is a climbing elastic band of 7 images, on which one wall moves by 4.94 Å to its next like place, everywhere at once. PET-MAD relaxed 6 starting paths, and DFT 1 of them, with steps that the potential proposed. For those starts and steps, a rough term for long-range electric fields was added to the potential. All that was done again in r²SCAN and PBEsol, each from its own relaxed crystal. The values in LDA and HSE06 are single points on the main method's structures, stretched to each one's own lattice, which tend to agree better than separate relaxations would. Our DFT code's energies are on a 4×4×1 k-mesh through Γ, where the relaxations had it shifted, at a cutoff of 540 eV (510 in HSE06). Its search for lower electronic states was on for each of those points, which were closed shells, without spin. A real wall moves far more easily, by small nuclei and with the help of heat.", "numerical_checks": "In a few early wurtzites and PbTiO₃, VASP's wall energies and barriers on the same structures lay within 3% of these. In 19 walls a search three times as wide changed no energy by over 0.1%, and lowered no barrier by over 3.4 mJ/m² (7%). In short cells of 17 wurtzites and PbTiO₃ the RPA's wall energies lay 3 to 14% over r²SCAN's, and its barriers within 9%. In AgI, CuI and CuBr its energies were 25 to 290% higher, and its barriers up to 41%. In nine fluorites its energies lay within 3%, but for the Pbca wall's, which were about 10 mJ/m² (35 to 71%) lower, and its barriers were up to 54% higher. In longer cells GaN's values moved by under 1%, and the energy and barrier of PbTiO₃'s 90° wall by 1.5 and 11%.", "series": ["The 180° wall on (010), with the tetragonal pattern kept and the polar layers shifted by half a cell, moving so that each oxygen stays within its own tetrahedron of cations, in bulk HfO₂ that is strained across its polar axis, changing the strain along b"], "lab_check": "No measured wall energy, barrier or binding energy was found for HfO₂ or ZrO₂, so these values are unchecked. Of the first twelve 180° walls calculated in Hf₀.₅Zr₀.₅O₂, the main method's lowest is the one that is locally Pbca, which is the one that has been imaged (PMC8814215). That is a weak test, since earlier calculations agree. A preprint's line scans find more La at two of HfO₂'s walls than in the domains (arXiv:2603.15041), and our mark, set beforehand, was that La paired with a vacancy binds by over 0.05 eV at more than half of the walls. It does so at four of the six that were calculated, one of them by only 0.07 eV, and the other two give no binding, since the vacancy hops. That too is weak, as it tests only a sign, and our rule for telling a hop was settled after those runs.", "wall_energy_mJ_per_m2": {"r²SCAN+rVV10": 447.2, "r²SCAN": 418.6, "PBEsol": 413.1, "LDA": 444.7, "HSE06": 393.3}, "barrier_to_one_step_mJ_per_m2": {"r²SCAN+rVV10": 91.3, "r²SCAN": 58.4, "PBEsol": 88.9, "LDA": 137.8, "HSE06": 47.5}, "agreement": "The methods agree on the sign of the wall's energy, and span 12% of the largest value. The methods agree on the sign of the barrier, and span 66% of the largest value.", "frame": "The wall lies in the xy plane, with the domain A above it and B below, and a step moves it upwards, so that B grows. From the non-polar parent, A's cations are shifted against its anions towards +x, and B's towards −x, and at a 90° wall both towards +z as well. A row is a line of atoms along x.", "in_r²SCAN+rVV10": {"single_domain": {"lattice_Å": {"a": 5.231, "b": 4.942, "c": 5.069}, "tensile_stress_GPa": {"a": -1.9, "b": -5.6, "c": 0.0}, "change_of_polarisation_as_the_wall_passes_by_Berry_phases_µC_per_cm2": 113.0}, "expansion_across_the_wall_pm": 10, "offset_of_A's_cation_lattice_from_B's_along_x_and_y_pm": [-5, 0], "rows_across_the_wall": {"columns": "element, height above the wall (Å), shift along x (Å) from the middle of its four cations in the cubic parent", "rows": ["O -8.7 0.577", "O -8.7 0.583", "O -6.2 0.002", "O -6.2 0.002", "O -3.7 0.472", "O -3.7 0.528", "O -1.2 0.042", "O -1.2 -0.054", "O 1.2 -0.040", "O 1.2 0.054", "O 3.7 -0.470", "O 3.7 -0.527", "O 6.2 -0.002", "O 6.2 -0.001", "O 8.6 -0.578", "O 8.6 -0.584"]}, "bonds_and_charges": {"about": "An ion's neighbours are the counter-ions within 1.27 times the mean of its three shortest bonds.", "in_a_domain": {"Hf": {"ions_by_number_of_neighbours": {"7": 4}, "shortest_mean_longest_bond_Å": [2.017, 2.137, 2.213], "least_and_most_Bader_charge": [2.73, 2.73]}, "O": {"least_and_most_Bader_charge": [-1.37, -1.36]}}, "within_2.9_Å_of_the_wall": {"Hf": {"ions_by_number_of_neighbours": {"7": 4, "8": 2}, "shortest_mean_longest_bond_Å": [2.014, 2.172, 2.381], "least_and_most_Bader_charge": [2.73, 2.74]}, "O": {"least_and_most_Bader_charge": [-1.38, -1.36]}}, "the_same_at_the_top_of_the_step": {"Hf": {"ions_by_number_of_neighbours": {"6": 2, "7": 4}, "shortest_mean_longest_bond_Å": [1.99, 2.122, 2.276], "least_and_most_Bader_charge": [2.73, 2.74]}, "O": {"least_and_most_Bader_charge": [-1.38, -1.34]}}}, "step": {"wall's_area_in_the_cell_Å2": 26.5, "images'_energies_meV": [0, 13, 60, 118, 145, 151, 129, 39, 0], "share_of_the_step's_dipole_by_formal_charges": [0.0, 0.05, 0.16, 0.27, 0.36, 0.47, 0.69, 0.88, 1.0], "furthest_move": "O, by 0.79 Å", "order": "The cell's 4 moving rows go partly out of step.", "field_that_would_tilt_every_image_below_the_start_to_first_order_MV_per_cm": 4.7}}, "in_r²SCAN": {"lattice_Å": {"a": 5.246, "b": 4.955, "c": 5.084}, "tensile_stress_GPa": {"a": -1.8, "b": -5.6, "c": 0.0}, "change_of_polarisation_as_the_wall_passes_by_Berry_phases_µC_per_cm2": 109.1}, "in_PBEsol": {"lattice_Å": {"a": 5.228, "b": 4.942, "c": 5.068}, "tensile_stress_GPa": {"a": -1.8, "b": -5.3, "c": 0.0}, "change_of_polarisation_as_the_wall_passes_by_Berry_phases_µC_per_cm2": 113.5}, "band_edges": {"about": "On the k-mesh, with the potentials lined up in the middles of the domains.", "r²SCAN+rVV10": {"gap_of_a_single_domain_eV": 4.995, "gap_of_the_cell_with_walls_eV": 4.92, "shifts_of_its_valence_and_conduction_edges_eV": [0.08, 0.0]}, "HSE06": {"gap_of_a_single_domain_eV": 6.129, "gap_of_the_cell_with_walls_eV": 6.05, "shifts_of_its_valence_and_conduction_edges_eV": [0.08, 0.0]}}, "structure_in_r²SCAN+rVV10": {"about": "The atoms within 5.5 Å of the plane where the domains were joined, in Å.", "cell": [[5.069, 0.0, 0.0], [0.0, 5.231, 0.0], [0.0, -0.003, 54.569]], "atoms": ["Hf 0.025 0.163 -5.064", "Hf 2.560 2.452 -5.064", "O 1.795 0.738 -4.039", "O 4.330 1.877 -4.040", "O 1.851 3.337 -3.419", "O 4.386 4.510 -3.419", "Hf 0.087 2.750 -2.423", "Hf 2.622 -0.135 -2.423", "O 1.355 1.490 -1.299", "O 3.890 1.126 -1.299", "O 1.260 4.172 -1.182", "O 3.794 3.675 -1.182", "Hf 0.005 0.059 0.009", "Hf 2.539 2.557 0.009", "O 1.191 1.126 1.316", "O 3.725 1.491 1.316", "O 1.285 3.675 1.201", "O 3.819 4.172 1.201", "Hf -0.077 2.751 2.442", "Hf 2.457 -0.134 2.442", "O 0.751 1.877 4.057", "O 3.285 0.739 4.057", "O 0.694 4.510 3.438", "O 3.229 3.338 3.438", "Hf -0.015 0.163 5.082", "Hf 2.520 2.453 5.082"]}, "run_times": ["r²SCAN+rVV10 relaxation of the unit cell in our DFT code, with starts or steps proposed by the learned potential PET-MAD, and its Berry phases, 2 runs (12 atoms): 73 to 414 s each on 8 vCPUs (AMD EPYC, Intel Xeon).", "r²SCAN+rVV10 relaxations and elastic bands of a clean wall in our DFT code, with starts or steps proposed by the learned potential PET-MAD and a rough term for long-range fields (132 atoms): 4,306 s on 16 vCPUs (AMD EPYC).", "r²SCAN+rVV10 single points in our DFT code, with a search for lower electronic states (132 atoms): 1,089 s on 16 vCPUs (AMD EPYC).", "LDA relaxation of the unit cell in our DFT code, with starts or steps proposed by the learned potential PET-MAD, and its Berry phases, 2 runs (12 atoms): 55 to 126 s each on 8 vCPUs (AMD EPYC).", "LDA single points in our DFT code, with a search for lower electronic states (132 atoms): 513 s on 16 vCPUs (Intel Xeon).", "HSE06 relaxation of the unit cell in our DFT code, with starts or steps proposed by the learned potential PET-MAD, 2 runs (12 atoms): 63 to 87 s each on 8 vCPUs (AMD EPYC, Intel Xeon).", "HSE06 single points in our DFT code, with a search for lower electronic states (132 atoms): 6,382 s on 32 vCPUs (AMD EPYC).", "r²SCAN relaxation of the unit cell in our DFT code, with starts or steps proposed by the learned potential PET-MAD, and its Berry phases, 2 runs (12 atoms): 61 to 381 s each on 8 vCPUs (AMD EPYC, Intel Xeon).", "r²SCAN relaxations and elastic bands of a clean wall in our DFT code, with starts or steps proposed by the learned potential PET-MAD and a rough term for long-range fields (132 atoms): 17,643 s on 16 vCPUs (Intel Xeon).", "r²SCAN single points in our DFT code, with a search for lower electronic states (132 atoms): 3,457 s on 16 vCPUs (Intel Xeon).", "PBEsol relaxation of the unit cell in our DFT code, with starts or steps proposed by the learned potential PET-MAD, and its Berry phases, 2 runs (12 atoms): 63 to 72 s each on 8 vCPUs (AMD EPYC).", "PBEsol relaxations and elastic bands of a clean wall in our DFT code, with starts or steps proposed by the learned potential PET-MAD and a rough term for long-range fields (132 atoms): 9,628 s on 16 vCPUs (Intel Xeon).", "PBEsol single points in our DFT code, with a search for lower electronic states (132 atoms): 265 s on 16 vCPUs (AMD EPYC)."]}